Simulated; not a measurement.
{"fragment": "CNH", "formula": "CHN", "face": "HfN(100)", "about": "Part of a network of reactions for the thermal atomic layer deposition of HfN on itself. The slab was cut from the crystal at rev-vdW-DF2's lattice (a = 4.529 Å), and is 6.9 Å thick, with its lowest 50% of atoms held and Hf and N outermost. In rev-vdW-DF2 it had the lowest surface energy of 6 endings with the film's own formula, of 6 low-index faces that aren't polar, each in its smallest cell. In rev-vdW-DF2's tests of this slab with Cl, CO and an adatom, a finer k-mesh than the energies' moved an energy of adsorption by up to 0.02 eV (1.1%), a wider cell (where the site was the same) by 0.01 eV (0.6%), and more held layers by 0.07 eV (3.0%), where the percentages are of those energies' mean size. Its low work function can bring the program's warning of density in the vacuum, but 7.5 Å more vacuum moved the energies of NH₃, NH₂ and Br by at most 0.001 eV (0.1% of their binding). Vibrations are taken on a rigid slab, so by the reduced mass the stretch of a bond to one of its N, other than H's, can be a quarter or more too low.", "method": "Plane-wave PAW DFT. rev-vdW-DF2 made the structures and vibrations, from starts that learned potentials proposed, and r²SCAN+rVV10, optB88-vdW and RPBE are single points on those structures. optB88-vdW is close kin to rev-vdW-DF2, so their agreement shows little, and RPBE has no dispersion, so it binds large fragments too weakly. A star marks what is adsorbed. Each fragment is alone in its cell on a clean face, where a film that grows is crowded and rough. Energies are electronic, with no zero-point energy unless they say so. The slab is Hf40N40, with its lowest 40 atoms held, in a cell of 1.03 nm² by 25 Å, with a dipole correction. Its k-mesh is 2×2 shifted for structures and 3×3 for energies, which are extrapolated from a Gaussian smearing of 0.2 eV. Each energy had a search for lower electronic states. rev-vdW-DF2's also tested for a magnet, and the other methods have spin only where it found one. Free molecules and solids were relaxed in rev-vdW-DF2 too, in cells and meshes of their own, and each method has one cutoff for them and the slab. Atoms count as bonded within 1.22 times the sum of their covalent radii plus 0.1 Å, and hollows of different stacking aren't told apart. Wavenumbers are with the slab held still, so by the reduced mass the stretch of a bond to one of its atoms is too low, by up to about half where that atom is much the lighter.", "search": "The learned potential PET-MAD relaxed 40 starts, which were made by docking it at random sites. It then tried 16 changes to the lowest. Another learned potential relaxed 96 more starts. DFT relaxed 3 of the proposed structures.", "known_errors": ["Against 9 binding energies of H, O and small molecules on Ru, Rh and Ir, derived from measurements, the mean absolute error was 0.33 eV (29% of the mean size) in rev-vdW-DF2, 0.49 (43%) in r²SCAN+rVV10, 0.33 (29%) in optB88-vdW and 0.29 (25%) in RPBE. In rev-vdW-DF2, all of them were too strong. RPBE's error is mostly that of NH₃ and two alkanes, which it binds too weakly or not at all. In rev-vdW-DF2, 7 differences between them of over 0.2 eV (0.61 on average) were 25% off, and 100% had the right sign. So rev-vdW-DF2 missed our pass mark (0.2 eV and 25%, with differences under 50% off and 85% right in sign). Trends between faces are barely tested. No measured case had a halogen, a precursor or a large ligand, or was on Mo or a compound.", "A random 75 early fragments were searched again, about three times as hard and from another seed. In rev-vdW-DF2 that found a state over 0.1 eV lower (3% of a mean formation energy) in 6 of them, by at most 0.8 eV. The larger ones among them had had about 50 to 65 starts on PET-MAD, where later ones have 112."], "formation_energy_eV": {"reaction": "CH4(g) + NH3(g) → CNH* + 3 H2(g)", "rev-vdW-DF2": 1.84, "r²SCAN+rVV10": 1.86, "optB88-vdW": 1.66, "RPBE": 2.42, "range": "0.76 eV, 39% of their mean size (0.20 eV without RPBE)", "signs": "agree"}, "in_rev-vdW-DF2": {"bonded": "C to 2 Hf; N to 1 Hf", "bonds_to_the_slab_Å": {"C1–Hf(s)": [2.18, 2.43], "N2–Hf(s)": [2.21]}, "own_bonds_Å": {"C1–N2": 1.28, "N2–H3": 1.03}, "bader_charge_e": -0.94, "bader_charges_e": {"C1": 0.05, "N2": -1.36, "H3": 0.36}, "work_function_eV": {"clean": 2.87, "with_it": 2.9}, "d_band_centre_of_the_bonded_atoms_when_clean_eV": 1.44, "largest_move_of_a_slab_atom_Å": 0.26, "wavenumbers_cm-1": "133 259 343 404 453 620 1092 1487 3255", "poses_and_their_eV_above_it_on_the_structures_mesh": [["C to 2 Hf; N to 1 Hf", 0.0], ["C to 3 Hf and 1 N; N to 2 Hf", 0.32], ["C to 1 Hf", 0.81]], "structure_Å": "C1 0.00 0.00 1.80; N2 1.14 0.38 2.25; H3 1.36 0.45 3.25; Hf(s) 1.65 0.55 0.10; Hf(s) -1.22 -0.41 0.05"}, "run_times": ["a search for a fragment's poses with the learned potential PET-MAD (83 atoms): 134 s on 16 vCPUs (AMD EPYC).", "relaxations with a learned potential, and not DFT (83 atoms): 8 s on one shared H100.", "rev-vdW-DF2 relaxation of a slab, 4 runs (80 to 83 atoms): 41 to 328 s each on 16 vCPUs (AMD EPYC, Intel Xeon).", "rev-vdW-DF2 single point on a slab, with a search for lower electronic states, 3 runs (80 to 83 atoms): 50 to 872 s each on 16 vCPUs (AMD EPYC, Intel Xeon).", "r²SCAN+rVV10 single point on a slab, with a search for lower electronic states, 2 runs (80 to 83 atoms): 185 to 306 s each on 16 vCPUs (AMD EPYC).", "optB88-vdW single point on a slab, with a search for lower electronic states, 2 runs (80 to 83 atoms): 68 to 277 s each on 16 vCPUs (AMD EPYC, Intel Xeon).", "RPBE single point on a slab, with a search for lower electronic states, 2 runs (80 to 83 atoms): 60 to 69 s each on 16 vCPUs (AMD EPYC).", "rev-vdW-DF2 force constants of an adsorbate by finite differences in the DFT code (83 atoms): 372 s on 16 vCPUs (AMD EPYC)."]}